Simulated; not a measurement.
{"formula": "Ag2CdSiSe3S", "space_group": "Cm", "property": "point defect", "of": {"defect": "N on S's site"}, "method": {"name": "DD-RSH-CAM supercell at one k-point, with the atoms held where r²SCAN+rVV10 left them after a search in PBEsol, and corrected for its size", "program": "VASP 6.6.1, with our DFT code for the band gap and the permittivities, and pydefect 0.10.1 for the correction", "known_error": "Four deep acceptors' levels were 0.4 to 1.2 eV deeper than measured."}, "notes": ["Charges from +1 to −1 were calculated, in a supercell of 48 atoms whose images lie 10.8 Å apart. There, at one mean-value k-point, away from Γ, VASP relaxed eight defect structures with PBEsol, and then, with r²SCAN+rVV10, the best at each charge that the defect held. A relaxation stops, often at its first step in the second functional, once it is predicted to gain under 4 meV more in the first or 8 meV in the second, and that gain is counted. One that runs out of steps may have up to 50 meV left. The size correction (after Kumagai and Oba) uses a static permittivity of 8.9 to 10.6 by axis.", "Only the nearest neighbours are listed, so longer bonds may be left out.", "The remaining notes are on the crystal's structure and ground state.", "r²SCAN+rVV10 puts Cu's and Ag's filled d levels too high, so such a compound's gap is typically 0.6 to 1.1 eV too narrow, and can close."], "caution": "Some of these results are doubtful; see the notes after them.", "structure": {"cell": {"a": 8.05, "b": 8.149, "c": 7.134, "beta": 123.69}, "sites": [["Ag", "4b", 0, 0.2303, 0], ["Cd", "2a", 0.5122, 0, 0.4839], ["Si", "2a", 1.0114, 0, 0.4836], ["Se", "2a", 0.6703, 0, 0.2408], ["Se", "4b", 0.1157, 0.2221, 0.7178], ["S", "2a", 0.1257, 0, 0.2758]], "relaxed_in": "r²SCAN+rVV10", "starting_structure": "a calculated one from the Open Quantum Materials Database"}, "values": {"host_band_gap_eV": 1.92, "stable_charges": [0, -1], "transition_levels": [{"charges": "0/-1", "above_valence_band_eV": null, "below_conduction_band_eV": null}]}, "ground_state": {"method": "r²SCAN+rVV10", "program": "our DFT code", "energy_above_hull_meV_per_atom": 43, "magnetic_order": "none"}, "notes_on_the_results": {"notes": ["VASP then ran DD-RSH-CAM on three of the defect's structures and on the perfect cell, with the atoms held. Those are the states that were stable in r²SCAN or might become so, and the hybrid hasn't tested any other charge. The valence-band top is the perfect cell's highest level, moved by r²SCAN's step from its k-point to the true top, and the gap of 1.9 eV is DD-RSH-CAM's by our DFT code. DD-RSH-CAM's share of exact exchange falls from 100% at short range to 15% at long range, which is the inverse of the crystal's electronic permittivity, and is half way between at 0.4 Å.", "A carrier that is widely spread in r²SCAN isn't shown to be localised in the hybrid. In so small a cell its exchange with itself and the size correction then make its level too deep, so that isn't settled. In our tests such acceptors came out 0.15 to 0.35 eV deeper than measured.", "As the Fermi level rises through the gap, the defect's charge goes from 0 to −1. (0/−1) isn't settled, and came out 0.42 eV above the valence-band top and 1.50 eV below the conduction-band bottom. No positive state was found to be stable in the gap (though the crossing (+1/0) lies only 0.17 eV inside the valence band).", "Counting from the valence-band top, the study from r²SCAN+rVV10's energies, in HSE06's gap of 1.5 eV, has (0/−1) shallow, about 0.11 eV from the valence-band top by a hydrogen-like model.", "At a charge of −1, it has 1 Si at 1.66 Å, 1 Cd at 2.19 Å and 2 Ag at 2.20 Å, where S had 1 Si at 2.14 Å, 2 Ag at 2.49 Å and 1 Cd at 2.60 Å. At a charge of 0, with one unpaired electron and 44% of the atoms' spin on one N, it has 1 Si at 1.68 Å, 2 Ag at 2.19 Å and 1 Cd at 2.23 Å, where S had 1 Si at 2.14 Å, 2 Ag at 2.49 Å and 1 Cd at 2.60 Å, and lies 0.3 Å off the site.", "At a charge of 0, DD-RSH-CAM leaves a force of 1.1 eV/Å, net of any in the perfect cell, on an atom, so that state might gain up to some tenths of an eV by relaxing.", "At a charge of +1 at least one starting structure didn't settle, or rearranged the whole cell, and is left out."]}, "run_times": {"this_property": ["Our DFT code, r²SCAN DFPT permittivity and Born charges with their ground state (8 atoms, 128 k-points, 432-point k-mesh for the density and further k-points of its own for the field's response): 2.3 min on 16 vCPUs (AMD EPYC).", "Our DFT code, RPA@r²SCAN dielectric matrix at one q-point with its ground state (8 atoms, 4 k-points, 812 empty bands, 150 eV screening cutoff): 22 s on 16 vCPUs (AMD EPYC).", "Our DFT code, DD-RSH-CAM single point (8 atoms, 75 k-points): 84 s on 16 vCPUs (AMD EPYC).", "Our DFT code, DD-RSH-CAM's screened stand-in single point with band energies (8 atoms, 75 k-points, bands at 2 k-points): 2.0 min on 16 vCPUs (AMD EPYC).", "Our DFT code, r²SCAN single point, 2 runs (8 atoms): 14 s (60 k-points) and 16 s (200 k-points) on 4 vCPUs.", "Our DFT code, r²SCAN single point with band energies, 3 runs (8 atoms): from 15 s (128 k-points, bands at 10 k-points) to 46 s (128 k-points, bands at 173 k-points) on 4 vCPUs, summing to 81 s.", "Our DFT code, HSE06 single point with band energies (8 atoms, 75 k-points, bands at 2 k-points): 1.7 min on 16 vCPUs (AMD EPYC).", "Our DFT code, r²SCAN DFPT Γ-point phonons, permittivity and Born charges with their ground state (8 atoms, 128 k-points, 432-point k-mesh for the density and further k-points of its own for the field's response): 2.0 min on 16 vCPUs (AMD EPYC).", "pydefect, finite-size charge corrections, 10 runs: 2 to 4 s each on 4 vCPUs (AMD EPYC), summing to 30 s.", "Its runs, timed or not, include those on the perfect crystal, and the semilocal search for the defect's structures."]}}